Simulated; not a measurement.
{"formula": "AuCl", "space_group": "I4_1/amd", "property": "dielectric response", "method": {"name": "r²SCAN perturbation theory for the field, and r²SCAN+rVV10 finite displacements for the vibrations, at 0 K", "program": "dft", "known_error": "In our tests against measurements, in r²SCAN, electronic permittivities over 5, in transition metals' compounds, were typically 16% too high (12 crystals), and static ones under 20 in those compounds were 13% off (10, mostly measured at room temperature)."}, "notes": ["The indices and the reflectance, at normal incidence, hold well below the gap and above the vibrations, and the polarisability is by Clausius and Mossotti's relation. A single permittivity is a mean over directions, and the single index and the reflectance follow from the mean electronic permittivity. The principal indices are listed lowest first, and the birefringence is their spread.", "Tensors have x along a and y in the plane of a and b, and a Born tensor is that of the atom at its site's listed position, with a row for each direction of the field.", "The listed frequencies are harmonic, at Γ and transverse, with each degenerate set given once. Stability away from Γ wasn't calculated.", "The values leave out spin–orbit coupling.", "The remaining notes are on the crystal's structure and ground state.", "In our tests on compounds of Rh, Ir, Pd, Pt or Au with oxygen or a halogen, the gap in r²SCAN+rVV10 was typically 30 to 50% narrower than HSE06's, which may itself be too wide.", "With spin–orbit coupling a gap in r²SCAN+rVV10 is usually too narrow, so it needn't be nearer the real one than the gap without."], "structure": {"origin_choice": 2, "cell": {"a": 6.723, "c": 8.588}, "sites": [["Au", "8c", 0, 0, 0], ["Cl", "8e", 0, 0.25, 0.1844]], "relaxed_in": "r²SCAN+rVV10", "starting_structure": "a calculated one from the Materials Project"}, "values": {"static_permittivity": 5.68, "electronic_permittivity": 5.24, "ionic_permittivity": 0.45, "refractive_index": 2.29, "principal_refractive_indices": [2.283, 2.283, 2.299], "birefringence": 0.016, "reflectance_below_the_gap": 0.154, "electronic_polarisability_Å3_per_formula_unit": 6.78, "static_permittivity_tensor": [[5.74, 0, 0], [0, 5.74, 0], [0, 0, 5.58]], "electronic_permittivity_tensor": [[5.21, 0, 0], [0, 5.21, 0], [0, 0, 5.28]], "born_charges_e": [{"site": "Au", "mean": 0.75, "tensor": [[0.39, 0, 0], [0, 1.17, 0.65], [0, 0.3, 0.67]]}, {"site": "Cl", "mean": -0.75, "tensor": [[-0.33, 0, 0], [0, -1.24, 0], [0, 0, -0.67]]}], "infrared_active_frequencies_cm-1": [42, 50, 67, 111, 313, 319], "permittivity_that_each_adds": [0.01, 0.05, 0.05, 0.12, 0.05, 0.17], "other_optical_frequencies_cm-1": [44, 48, 58, 74, 107, 277, 286, 293, 327], "highest_polar_longitudinal_frequency_cm-1": 327}, "ground_state": {"method": "r²SCAN+rVV10", "program": "dft", "energy_above_hull_meV_per_atom": 9, "magnetic_order": "none"}, "notes_on_the_results": {"notes": ["Of the 0.45 that the ions add to the mean permittivity, 0.17 comes from the vibration at 319 cm⁻¹ (kinetic energy 78% Cl and 22% Au), 0.12 from that at 111 cm⁻¹ (86% Cl and 14% Au) and 0.05 from that at 313 cm⁻¹ (74% Cl and 26% Au). The polar vibrations' mean frequency, weighted by what each adds and taken over inverse squares, is 102 cm⁻¹. That leaves out those under 50 cm⁻¹, which together add only 0.01.", "The lowest optical vibration's kinetic energy is 96% Au, and the highest one's 78% Cl and 22% Au.", "The structure's symmetry forbids piezoelectricity."]}, "run_times": {"this_property": ["r²SCAN+rVV10 finite-difference Γ-point phonons with their ground state (8 atoms, 72 k-points): 18 s on 16 vCPUs (Intel Xeon).", "r²SCAN DFPT permittivity and Born charges with their ground state (8 atoms, 72 k-points, 6×6×6 k-mesh for the density and further k-points of its own for the field's response): 85 s on 4 vCPUs (AMD EPYC).", "Together these used 10 vCPU-minutes."]}}